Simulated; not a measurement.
{"formula": "ScHfW4", "space_group": "F-43m", "property": "electric field gradients and quadrupole couplings", "method": {"name": "r²SCAN", "program": "dft", "known_error": "In our tests on 74 crystals, 83 quadrupole couplings of various elements lay typically 10% from the measured ones, and within 25% four times in five, though small ones can be far off."}, "notes": ["The gradients are for atoms at rest. Vzz is the tensor's principal value of largest size.", "Spin–orbit coupling is left out, which can move the gradients at and beside Hf and W. In our tests it moved some heavy elements' by next to nothing, and Bi's in Bi₂Se₃ by over half.", "We haven't compared a gradient at W with measurement, so the known error doesn't cover it."], "values": {"sites": {"Sc": {"Vzz_1e21_V_per_m2": 0.0}, "Hf": {"Vzz_1e21_V_per_m2": 0.0}, "W": {"Vzz_1e21_V_per_m2": -13.9, "asymmetry": 0.0, "Vzz_axis": "along ⟨111⟩"}}}, "structure": {"cell": {"a": 7.592}, "sites": [["Sc", "4a", 0, 0, 0], ["Hf", "4c", 0.25, 0.25, 0.25], ["W", "16e", 0.6252, 0.6252, 0.6252]], "relaxed_in": "r²SCAN", "starting_structure": "a calculated one from the Alexandria database"}, "ground_state": {"method": "r²SCAN", "program": "dft", "energy_above_hull_meV_per_atom": 46, "magnetic_order": "none"}, "notes_on_the_results": {"notes": ["Among the atoms of W, Vzz lies along 4 different directions.", "By Löwdin's projections, W's d orbitals hold 5.10 electrons, and dxy + dx²−y² − (dxz + dyz)/2 − dz² is −0.07, with z along the axis of Vzz. These counts move charge from anions to cations, so they compare only between sites with like neighbours, and to about 0.03 electron. A positive imbalance makes Vzz more positive, but uneven p orbitals, which aren't counted, often outweigh it."]}, "run_times": {"this_property": ["r²SCAN single point with electric field gradients, 2 runs (6 atoms): 15 s (12×12×12 k-mesh) and 23 s (15×15×15 k-mesh) on 4 vCPUs (AMD EPYC).", "r²SCAN single point (6 atoms, 9×9×9 k-mesh): 9 s on 4 vCPUs (AMD EPYC).", "Together these used 3.1 vCPU-minutes."]}}